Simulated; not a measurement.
{"formula": "GeSi", "space_group": "F-43m", "property": "a dopant's or impurity's charge states, levels and formation energy", "of": {"defect": "Ni on Ge's site"}, "series": ["Guests on Ge's site in GeSi (F-43m)", "Ni on Ge's site in different crystals"], "results": {"r²SCAN": {"method": {"name": "r²SCAN supercell at one k-point, searched from several starting structures in PBEsol, corrected for its size, and set against HSE06's band edges, with the energies of the states that are stable or nearly so from a larger supercell of 128 atoms at four k-points", "program": "VASP 6.6.1 for the supercells and the alignment of the band edges, and our DFT code for the host's permittivities, gap in HSE06 and competing phases, with our own scripts for the search, the relaxations and the size correction", "known_error": "As it's run here, against 45 measured levels of 3d metals on a site (19 in Si or Ge), this method was 0.21 eV off on average, or 17% of the gap (101% at worst), and mostly too high, where guessing mid-gap is 24% off. Any that it didn't find in the gap (8) count as at its edge. That missed our pass mark, since it often mistook the change from one guest to another. As it's run here, 30 levels of 3d metals were 0.19 eV from measured ones on average, or 22% of their mean depth, and mostly too high. Any that it didn't find in the gap (1) count as at its edge. The tests of the method as it's run here weren't blind: the calculation, and our rules for which values count, were refined after results on those cases had been seen, though nothing was fitted to them. With earlier builds and no larger supercell, a blind test passed our mark on 28 levels of Ti to Cu, nearly all in tetrahedral semiconductors, whose depths were 0.18 eV from measured ones on average (21% of the mean depth), though both in gaps of over 3.5 eV were 0.8 eV too high. Formation energies were checked only for 8 interstitial 3d metals in Si, and were 0.43 eV (16%) from measured ones on average, and mostly too low.", "formation_energies": "They are VASP's, all raised by 0.03 eV, which is our DFT code's difference from it on single points at a charge of −1, each with its own elements. That is because VASP's PAW files here are lighter."}, "values": {"host_band_gap_in_HSE06_eV": 1.09, "stable_charges": [0, -1, -2], "further_charges_may_be_stable": true, "transition_levels": [{"charges": "0/-1"}, {"charges": "-1/-2"}], "formation_energy_with_fermi_level_at_valence_band_top_eV": {"0": 2.55, "-1": 3.05, "-2": 3.94, "-3": 5.46}, "formation_energy_with_fermi_level_in_mid_gap_eV": 2.5, "growth_for_these_energies": {"favours_the_defect": "most", "chemical_potentials_from_elements_at_0_K_eV": {"Ni": -1.05, "Ge": 0.0}, "in_equilibrium_with": ["the phases into which the crystal would decompose, in its place", "elemental Ge", "elemental Si", "solid NiSi₂ from the Materials Project"]}, "unpaired_electrons": {"0": 0, "-1": 1, "-2": 0}, "capture_of_a_carrier": {"check_of_the_relaxation_energy": {"method": "r²SCAN in VASP, on its own structures, corrected for each cell's size", "in_the_first_supercell_at_one_k_point_eV": 0.16, "in_128_atoms_with_four_k_points_eV": 0.06, "note": "With those four the defect's level is a partly filled band, which can hide a real Jahn–Teller distortion, so that cell's value may itself be too low."}, "doubt": "In r²SCAN a larger supercell with four k-points makes the relaxation energy 62% lower. With those four the defect's level is a partly filled band, which can hide a real Jahn–Teller distortion, so that cell's value may itself be too low. Neither cell's value is known to be right. This capture's own is the first cell's, so it and the distance, Huang–Rhys factor, barrier and emission that go with it can't be trusted. The zero-phonon line doesn't depend on it.", "charge_before": 0, "captures": "electron", "relaxation_energy_eV": 0.16, "mean_phonon_energy_meV": 32, "huang_rhys_factor": null, "classical_barrier_to_nonradiative_capture_eV": null, "emission_peak_if_radiative_eV": null, "emission_width_at_300_K_eV": null}}, "bader_charges": {"method": "Bader's partition of r²SCAN's density in our DFT code, on VASP's structures and spins, in units of e. They are usually much smaller than formal charges.", "by_the_cell's_charge": {"0": {"guest": -0.66, "atom_that_it_replaces": -0.35, "nearest_neighbours": [{"element": "Si", "count": 4, "mean_charge": 0.41, "in_the_perfect_crystal": 0.35}]}, "−1": {"guest": -0.71, "atom_that_it_replaces": -0.35, "nearest_neighbours": [{"element": "Si", "count": 4, "mean_charge": 0.44, "in_the_perfect_crystal": 0.35}]}, "−2": {"atom_that_it_replaces": -0.35, "nearest_neighbours": [{"element": "Si", "count": 4, "in_the_perfect_crystal": 0.35}]}}}, "second_code": {"method": "Our DFT code repeated the stable states in r²SCAN as single points on VASP's structures and spins, with its own PAW files and its own energies of the elements. It then searched each for a lower electronic state, with the spin free and the atoms held. The structures, the band edges, any change in a larger supercell and any hydrogen-like estimate are taken from the first calculation, so those aren't checked.", "levels_above_valence_band": {"(0/−1)": {"difference_as_percent_of_the_gap": -0.7}}, "formation_energy_from_the_elements_in_mid_gap": {"difference_as_percent": 2.3}, "search_by_charge": {"0": "It found no state more than 0.05 eV lower.", "−1": "It found no state more than 0.05 eV lower.", "−2": "It found no state more than 0.05 eV lower."}}, "g0w0": {"method": "Our DFT code ran G₀W₀ from r²SCAN, without spin–orbit coupling, on the host's own cell, with a k-mesh of 4×4×4, and on the defect's closed shells, with the supercell's 54 sites and one k-point. A closed shell's quasiparticle gives the level with the atoms held, and our own code corrects that for the cell's size, taking its charge as a point. VASP's energy of the relaxation that follows is added where an electron leaves, and subtracted where one arrives. A level that takes several electrons at once is the mean of its steps. These levels weren't converged in the cell's size or checked against measurements, and a d or f level can depend strongly on the functional from which G₀W₀ starts.", "host's_gap_eV": 1.18, "levels": {"(0/−1)": {"r²SCAN's_level_as_percent_of_HSE06's_gap": 46, "as_percent_of_its_gap": 48, "steps": [{"from_charge": 0, "to_charge": -1, "G₀W₀'s_level_with_the_atoms_held_eV": 0.71, "r²SCAN's_relaxation_energy_eV": 0.16, "change_in_a_larger_supercell_eV": 0.01}]}, "(−1/−2)": {"r²SCAN's_level_as_percent_of_HSE06's_gap": 82, "as_percent_of_its_gap": 88, "steps": [{"from_charge": -2, "to_charge": -1, "G₀W₀'s_level_with_the_atoms_held_eV": 0.84, "r²SCAN's_relaxation_energy_eV": 0.15, "change_in_a_larger_supercell_eV": 0.04}]}}}}, "HSE06": {"method": {"name": "HSE06 supercell at one k-point, with the atoms relaxed from where r²SCAN left them after a search in PBEsol, and also from where the other hybrid did, and corrected for its size, with r²SCAN's changes of energy in a larger supercell of 128 atoms at four k-points", "program": "Our DFT code, after the semilocal runs in VASP 6.6.1, with our own scripts for the search, the relaxations and the size correction", "known_error": "As it's run here, against 45 measured levels of 3d metals on a site (19 in Si or Ge), this method was 0.18 eV off on average, or 16% of the gap (101% at worst), where guessing mid-gap is 24% off. Any that it didn't find in the gap (7) count as at its edge. That missed our pass mark, since it often mistook the change from one guest to another. As it's run here, 30 levels of 3d metals were 0.18 eV from measured ones on average, or 21% of their mean depth. Any that it didn't find in the gap (5) count as at its edge. The tests of the method as it's run here weren't blind: the calculation, and our rules for which values count, were refined after results on those cases had been seen, though nothing was fitted to them."}, "values": {"host_band_gap_eV": 1.09, "stable_charges": [0, -1, -2], "further_charges_may_be_stable": true, "transition_levels": [{"charges": "0/-1"}, {"charges": "-1/-2", "below_conduction_band_eV": 0.23}], "capture_of_a_carrier": {"check_of_the_relaxation_energy": {"method": "r²SCAN in VASP, on its own structures, corrected for each cell's size", "in_the_first_supercell_at_one_k_point_eV": 0.16, "in_128_atoms_with_four_k_points_eV": 0.06, "note": "With those four the defect's level is a partly filled band, which can hide a real Jahn–Teller distortion, so that cell's value may itself be too low."}, "doubt": "In r²SCAN a larger supercell with four k-points makes the relaxation energy 62% lower. With those four the defect's level is a partly filled band, which can hide a real Jahn–Teller distortion, so that cell's value may itself be too low. Neither cell's value is known to be right. This capture's own is the first cell's, so it and the distance, Huang–Rhys factor, barrier and emission that go with it can't be trusted. The zero-phonon line doesn't depend on it.", "charge_before": 0, "captures": "electron", "mean_phonon_energy_meV": 31, "huang_rhys_factor": null, "classical_barrier_to_nonradiative_capture_eV": null, "emission_peak_if_radiative_eV": null, "emission_width_at_300_K_eV": null}}}, "DD-RSH-CAM": {"method": {"name": "DD-RSH-CAM supercell at one k-point, with the atoms relaxed from where r²SCAN left them after a search in PBEsol, and also from where the other hybrid did, and corrected for its size, with r²SCAN's changes of energy in a larger supercell of 128 atoms at four k-points", "program": "Our DFT code, after the semilocal runs in VASP 6.6.1, with our own scripts for the search, the relaxations and the size correction", "known_error": "As it's run here, against 42 measured levels of 3d metals on a site (19 in Si or Ge), this method was 0.23 eV off on average, or 19% of the gap (89% at worst), where guessing mid-gap is 24% off. Any that it didn't find in the gap (7) count as at its edge. That missed our pass mark, since it often mistook the change from one guest to another. It gave no value for 3 more. As it's run here, 27 levels of 3d metals were 0.44 eV from measured ones on average, or 51% of their mean depth. We count that as a miss. Any that it didn't find in the gap (7) count as at its edge. It gave no value for 3 more, which may be the harder ones. The tests of the method as it's run here weren't blind: the calculation, and our rules for which values count, were refined after results on those cases had been seen, though nothing was fitted to them."}, "values": {"host_band_gap_eV": 1.01, "stable_charges": [0, -1, -2], "further_charges_may_be_stable": true, "transition_levels": [{"charges": "0/-1", "below_conduction_band_eV": 0.8}, {"charges": "-1/-2", "below_conduction_band_eV": 0.13}], "capture_of_a_carrier": {"check_of_the_relaxation_energy": {"method": "r²SCAN in VASP, on its own structures, corrected for each cell's size", "in_the_first_supercell_at_one_k_point_eV": 0.16, "in_128_atoms_with_four_k_points_eV": 0.06, "note": "With those four the defect's level is a partly filled band, which can hide a real Jahn–Teller distortion, so that cell's value may itself be too low."}, "doubt": "In r²SCAN a larger supercell with four k-points makes the relaxation energy 62% lower. With those four the defect's level is a partly filled band, which can hide a real Jahn–Teller distortion, so that cell's value may itself be too low. Neither cell's value is known to be right. This capture's own is the first cell's, so it and the distance, Huang–Rhys factor, barrier and emission that go with it can't be trusted. The zero-phonon line doesn't depend on it.", "charge_before": 0, "captures": "electron", "zero_phonon_line_eV": 0.8, "relaxation_energy_eV": 0.15, "mean_phonon_energy_meV": 35, "huang_rhys_factor": null, "classical_barrier_to_nonradiative_capture_eV": null, "emission_peak_if_radiative_eV": null, "emission_width_at_300_K_eV": null}}}}, "formation_energy_from_the_elements_in_mid_gap": {"about": "The guest comes from its element at 0 K, and any atom that it replaces returns to its own, so no compound limits their chemical potentials. The Fermi level is in the middle of HSE06's gap, and each method has its own lowest charge there. The elements have r²SCAN's structures and magnetic orders in each method, but for weak moments and moves worth under 0.05 eV, and any change that r²SCAN found in a larger supercell is added in each. Unless it's noted otherwise, the r²SCAN and rev-vdW-DF2 values are VASP's, shifted by our DFT code's difference from it on single points in r²SCAN. The HSE06 value comes from the same code and supercells as its levels, with no dispersion forces. The rev-vdW-DF2 value comes from single points in VASP on r²SCAN's structures and spins, at each charge within 0.5 eV of the lowest in r²SCAN. HSE06's and rev-vdW-DF2's formation energies haven't been checked against measurements. HSE06's value rests on elemental Ni, and a hybrid is poorly suited to a magnetic metal.", "r²SCAN": {"program": "VASP, shifted towards our DFT code", "charge": -1}, "HSE06": {"program": "our DFT code", "charge": -1, "by_charge_with_fermi_level_at_valence_band_top_eV": {"0": 1.8, "−2": 3.07}}, "rev-vdW-DF2": {"program": "VASP, shifted towards our DFT code", "charge": -1}}, "explaining_quantities": {"about": "These are for the first supercell, and the charges that came out stable, except those whose energy is only an estimate. Each functional relaxes from the last one's structure, and stops once it's predicted to gain under 8 meV more (16 in r²SCAN, after its first step), so distances may be a few hundredths of an Å off its own minimum, or still the last one's. One k-point can split bonds that should be equal, by as much as 6% for a soft centre in a narrow gap, and so a splitting of that size doesn't show a real distortion. A guest's move off its site may be false too. Orbitals are Kohn–Sham ones at the supercell's one k-point, which misses the band edges, and count from that functional's own valence-band top with no correction for the cell's charge, so they aren't transition levels. The nearest atoms needn't all be bonded.", "host_band_edges_on_r²SCAN's_structure_with_the_mean_potentials_aligned": {"r²SCAN": {"valence_band_top_eV": 0.0, "conduction_band_bottom_eV": 0.78}, "HSE06": {"valence_band_top_eV": -0.21}}, "host_static_permittivity_in_r²SCAN_principal_values": [13.0, 13.0, 13.0], "r²SCAN": {"moments_and_shares": "within VASP's atomic spheres", "nearest_atoms_of_the_replaced_atom_Å": {"Si": [2.4, 2.4, 2.41, 2.4]}, "by_charge": {"0": {"nearest_atoms_Å": {"Si": [2.19, 2.2, 2.26, 2.26]}, "guest_off_its_site_Å": 0.19, "largest_move_of_a_host_atom_Å": 0.26, "the_cell's_moment_μB": 0, "highest_filled_orbital": {"eV": -0.43, "percent_on_the_guest": 16}, "lowest_empty_orbital": {"eV": 0.33, "percent_on_the_guest": 38}}, "-1": {"nearest_atoms_Å": {"Si": [2.19, 2.19, 2.22, 2.22]}, "guest_off_its_site_Å": 0.15, "largest_move_of_a_host_atom_Å": 0.28, "the_cell's_moment_μB": 1, "moment_on_the_guest_μB": 0.34, "highest_filled_orbital": {"eV": 0.05, "percent_on_the_guest": 35}, "lowest_empty_orbital": {"eV": 0.48, "percent_on_the_guest": 44}}, "-2": {"nearest_atoms_Å": {"Si": [2.17, 2.17, 2.17, 2.17]}, "guest_off_its_site_Å": 0.08, "largest_move_of_a_host_atom_Å": 0.33, "the_cell's_moment_μB": 0, "highest_filled_orbital": {"percent_on_the_guest": 44}, "lowest_empty_orbital": {"eV": 0.9, "percent_on_the_guest": 34}}}}, "HSE06": {"moments_and_shares": "Hirshfeld's and Voronoi's, in our DFT code", "nearest_atoms_of_the_replaced_atom_Å": {"Si": [2.4, 2.4, 2.41, 2.4]}, "by_charge": {"0": {"nearest_atoms_Å": {"Si": [2.28, 2.28]}, "guest_off_its_site_Å": 0.21, "largest_move_of_a_host_atom_Å": 0.28, "the_cell's_moment_μB": 0, "highest_filled_orbital": {"eV": -0.47, "percent_on_the_guest": 6}, "lowest_empty_orbital": {"eV": 0.75, "percent_on_the_guest": 26}}, "-1": {"nearest_atoms_Å": {"Si": [2.24, 2.24]}, "guest_off_its_site_Å": 0.16, "largest_move_of_a_host_atom_Å": 0.28, "the_cell's_moment_μB": 1, "highest_filled_orbital": {"eV": -0.1, "percent_on_the_guest": 18}, "lowest_empty_orbital": {"eV": 0.95, "percent_on_the_guest": 19}}, "-2": {"nearest_atoms_Å": {"Si": [2.17, 2.17, 2.18, 2.18]}, "guest_off_its_site_Å": 0.08, "largest_move_of_a_host_atom_Å": 0.34, "the_cell's_moment_μB": 0, "highest_filled_orbital": {"eV": 0.03, "percent_on_the_guest": 23}, "lowest_empty_orbital": {"eV": 1.32, "percent_on_the_guest": 25}}}}, "DD-RSH-CAM": {"moments_and_shares": "Hirshfeld's and Voronoi's, in our DFT code", "nearest_atoms_of_the_replaced_atom_Å": {"Si": [2.4, 2.4, 2.41, 2.4]}, "by_charge": {"0": {"nearest_atoms_Å": {"Si": [2.36, 2.38, 2.47, 2.47]}, "guest_off_its_site_Å": 0.19, "largest_move_of_a_host_atom_Å": 0.15, "the_cell's_moment_μB": 0, "moment_on_the_guest_μB": -1.48, "highest_filled_orbital": {"eV": -0.22, "percent_on_the_guest": 5}, "lowest_empty_orbital": {"eV": 0.34, "percent_on_the_guest": 14}}, "-1": {"nearest_atoms_Å": {"Si": [2.34, 2.34, 2.39, 2.39]}, "guest_off_its_site_Å": 0.16, "largest_move_of_a_host_atom_Å": 0.13, "the_cell's_moment_μB": 1, "moment_on_the_guest_μB": 1.64, "highest_filled_orbital": {"eV": -0.17, "percent_on_the_guest": 14}, "lowest_empty_orbital": {"eV": 0.78, "percent_on_the_guest": 11}}, "-2": {"nearest_atoms_Å": {"Si": [2.34, 2.34, 2.34, 2.34]}, "guest_off_its_site_Å": 0.12, "largest_move_of_a_host_atom_Å": 0.14, "the_cell's_moment_μB": 2, "moment_on_the_guest_μB": 1.77, "highest_filled_orbital": {"eV": 0.28, "percent_on_the_guest": 10}, "lowest_empty_orbital": {"eV": 1.5, "percent_on_the_guest": 0}}}}}, "structure": {"host": {"relaxed_in": "r²SCAN", "relaxed_by": "our DFT code", "cell": {"a": 5.547}, "sites": [["Ge", "4a", 0, 0, 0], ["Si", "4c", 0.25, 0.25, 0.25]], "starting_structure": "a calculated one from the Materials Project"}, "defect_in_r²SCAN": {"supercell_vectors_Å": [[-8.32, 0.0, 8.32], [0.0, 8.32, 8.32], [-8.32, 8.32, 0.0]], "the_16_nearest_atoms_from_the_guest_by_charge_Å": {"0": [["Si", 1.4, 0.94, 1.41], ["Si", -1.39, 0.98, -1.4], ["Si", 1.27, -1.38, -1.26], ["Si", -1.25, -1.38, 1.28], ["Ge", 2.76, 2.51, 0.03], ["Ge", 0.04, 2.52, 2.76], ["Ge", -2.76, 2.53, -0.04], ["Ge", -0.04, 2.53, -2.77], ["Ge", -2.76, -0.13, 2.76], ["Ge", 2.76, -0.13, -2.76], ["Ge", -2.73, -2.88, 0.01], ["Ge", 0.02, -2.88, -2.73], ["Ge", 2.74, -2.88, -0.01], ["Ge", -0.02, -2.88, 2.74], ["Ge", -2.83, -0.21, -2.83], ["Ge", 2.85, -0.22, 2.85]], "-1": [["Si", 1.35, 1.06, 1.36], ["Si", -1.34, 1.08, -1.36], ["Si", -1.19, -1.42, 1.23], ["Si", 1.21, -1.42, -1.2], ["Ge", -2.75, 2.59, -0.04], ["Ge", 2.76, 2.59, 0.05], ["Ge", -0.04, 2.6, -2.76], ["Ge", 0.05, 2.59, 2.77], ["Ge", -2.71, -0.13, 2.72], ["Ge", 2.72, -0.13, -2.71], ["Ge", -2.79, -0.14, -2.79], ["Ge", -2.72, -2.87, 0.02], ["Ge", 2.8, -0.14, 2.8], ["Ge", 0.02, -2.88, -2.73], ["Ge", 2.74, -2.87, -0.01], ["Ge", -0.01, -2.88, 2.74]], "-2": [["Si", -1.27, 1.19, -1.29], ["Si", 1.27, 1.21, 1.29], ["Si", 1.14, -1.43, -1.18], ["Si", -1.16, -1.43, 1.16], ["Ge", -2.68, -0.1, 2.67], ["Ge", 2.67, -0.09, -2.68], ["Ge", -2.75, 2.68, -0.06], ["Ge", 2.75, 2.69, 0.05], ["Ge", -0.05, 2.69, -2.76], ["Ge", 0.04, 2.7, 2.76], ["Ge", 2.73, -0.02, 2.74], ["Ge", -2.74, -0.02, -2.75], ["Ge", 2.72, -2.84, -0.03], ["Ge", -2.73, -2.84, 0.01], ["Ge", -0.03, -2.85, 2.73], ["Ge", 0.01, -2.85, -2.74]]}}}, "notes": {"on all the methods": ["Charges from 0 to −4 were calculated, in a supercell of 54 atoms whose images lie 11.8 Å apart. There, at one mean-value k-point, away from Γ, VASP relaxed 41 defect structures with PBEsol, and then, with r²SCAN, the best at each charge that the defect held. A relaxation stops, often at its first step in the second functional, once it is predicted to gain under 4 meV more in the first or 8 meV in the second (16 after its first step), and that gain is counted. One that runs out of steps may have up to 50 meV left. The size correction (after Kumagai and Oba) uses a static permittivity of 13.0. Of the structures in PBEsol, 16 began from random distortions, at charges of 0, −1, −2 and −3. Where PBEsol left other forms near the best there, the lowest few were relaxed in r²SCAN too. That stage found no clearly lower state that is counted.", "Only the nearest neighbours are listed, so longer bonds may be left out.", "Every value leaves out spin–orbit coupling, which in r²SCAN narrows the host's gap by 0.06 eV (7%).", "The host was relaxed with its symmetry kept. On a coarser k-mesh that both codes took, VASP's gap with the supercell's PAW files differs from our DFT code's in HSE06 by +0.009 eV (+0.9%), and in DD-RSH-CAM by +0.058 eV (+5.8%). The conduction-band bottom is set by our DFT code's gap, so depths below it from VASP's cells would change by as much against VASP's own.", "DD-RSH-CAM's share of exact exchange comes from the electronic permittivity in r²SCAN, and wasn't made self-consistent. Fitted to the screening in the random-phase approximation on r²SCAN's bands, its inverse range is 1.22 Å⁻¹.", "The search can still miss a lower structure. In 91 settled defects of a random sample, twelve further random starting structures at each charge that they held lowered the least energy at some Fermi level by over 0.1 eV in 11, in r²SCAN's first supercell. The median of those falls was 0.4 eV (17% of the gap), and the largest 1.9 eV. Counting unstable charges too, 27 of 424 states fell by over 0.1 eV. This record's values include no such further random structures.", "To scale any error here, 0.1 eV is 9.1% of this crystal's gap in HSE06. The tests and other runs of ours that the methods' notes cite mostly used earlier builds of the programs."], "on r²SCAN": ["Aligned by the mean electrostatic potential, HSE06's valence-band top lies 0.21 eV below r²SCAN's, and its conduction-band bottom 0.11 eV above r²SCAN's, whose gap is 0.78 eV with the supercell's settings. Unless it is said below, a deep level stays put while those edges move, so its depth changes by that edge's shift.", "With r²SCAN, VASP also relaxed the states that are stable or nearly so in a larger supercell, of 128 atoms whose images lie 15.7 Å apart, and corrected them likewise. That changed their energies by +0.31 eV at 0, +0.33 eV at −1, +0.35 eV at −1 with the hole trapped and +0.37 eV at −2. In that cell they and the perfect crystal were last relaxed with four k-points in place of one, which by itself changed their energies by up to 0.18 eV, except that a state with a trapped or a widely spread carrier kept one, and takes that change from a state without it. The results include those changes, while the structures and the relaxation that follows a capture are the first cell's. Any other charge takes the change of the nearest one that was repeated without a trapped carrier. Counting from the valence-band top, the first cell alone gave (0/−1) at 0.49 eV; (−1/−2) at 0.85 eV. A still larger cell might move the formation energy by up to as much again, either way.", "At a charge of −2, it has 4 Si at 2.17 Å, where Ge had 4 Si at 2.40 Å. At a charge of −1, with one unpaired electron and 53% of the atoms' spin on one Ni, it has 4 Si at 2.19 to 2.22 Å, where Ge had 4 Si at 2.40 Å. At a charge of 0, it has 4 Si at 2.19 to 2.26 Å, where Ge had 4 Si at 2.40 Å.", "These energies put the crystal 14 meV per atom above its competing phases of other formulas, which is within the functional's error, so it is taken as level with them, which narrows the chemical potentials' range or fixes them.", "At a charge of 0 the defect can capture an electron from the conduction-band bottom, which frees 0.59 eV. The atoms then move, by 2.1 amu^½ Å in mass-weighted distance, and give 0.16 eV to phonons. By the forces that set off that motion, the phonons' mean energy is 32 meV. Any error in HSE06's gap passes into these energies. This isn't the light of a transition within Ni's own d or f shells, which wasn't calculated. In our tests of an earlier version of this method in GaN, emission peaks were 0.15 to 0.9 eV too low, or 4 to 26% of its gap. In r²SCAN a larger supercell with four k-points makes the relaxation energy 62% lower. With those four the defect's level is a partly filled band, which can hide a real Jahn–Teller distortion, so that cell's value may itself be too low. Neither cell's value is known to be right. This capture's own is the first cell's, so it and the distance, Huang–Rhys factor, barrier and emission that go with it can't be trusted. The zero-phonon line doesn't depend on it.", "Where Ni has a partly filled d or f shell, its levels are less sure, since r²SCAN misplaces such a shell. No run was made at a positive charge, since the search stops where PBEsol shows no level of the defect's own for more holes, so such a state isn't ruled out. That near the conduction-band bottom, and at so high a charge, (−1/−2) may not lie in the gap at all, given the error of the correction for the cell's size.", "With the Fermi level at the valence-band top, the formation energy is 7.37 eV at a charge of −4. By these runs that charge is never stable, and in a larger cell the defect may not keep it.", "The chemical potentials rest on energies at 0 K in r²SCAN, by our DFT code, of the elements, the host and any competing phases, each relaxed within its symmetry and searched for lower magnetic states in small cells. Those phases were picked from lists of known and predicted crystals by earlier calculations and learned potentials' estimates, so one may have been missed. Unmeasured cells that seem to be only the host with a little of the guest weren't counted."], "on HSE06": ["Our DFT code then relaxed the perfect cell and twelve of the defect's structures in HSE06, on the same lattice. The perfect cell's atoms hardly moved. The valence-band top is the perfect cell's highest level, moved by HSE06's step from its k-point to the true top, and the gap of 1.1 eV is HSE06's by our DFT code.", "At each structure's end our DFT code searched for a lower electronic state, with the net spin free. The atoms were held in that search, so it can miss a state that is lower only once they have moved. For the states that count it found none more than 0.03 eV lower.", "At a charge of 0 the defect was also relaxed from the structure and spin that it has in DD-RSH-CAM, which gave no clearly lower state that it holds tightly. At a charge of −1 the defect was also relaxed from the structure and spin that it has in DD-RSH-CAM, which gave no clearly lower state that it holds tightly. At a charge of −2 the defect was also relaxed from the structure and spin that it has in DD-RSH-CAM, which gave no clearly lower state that it holds tightly.", "With r²SCAN, VASP also relaxed the states that are stable or nearly so in a larger supercell, of 128 atoms whose images lie 15.7 Å apart, and corrected them likewise. That changed their energies by +0.31 eV at 0, +0.33 eV at −1 and +0.37 eV at −2. In that cell they and the perfect crystal were last relaxed with four k-points in place of one, which by itself changed their energies by up to 0.18 eV, except that a state with a trapped or a widely spread carrier kept one, and takes that change from a state without it. HSE06 wasn't run in that cell, and its energies at those charges are given the same changes. Any other charge takes the change of the nearest one that was repeated without a trapped carrier. Where its own hole is spread and not trapped, that state takes the change of the one without it.", "As the Fermi level rises through the gap, the defect's charge goes from 0 to −1, then −2. (0/−1) lies 0.40 eV above the valence-band top and 0.69 eV below the conduction-band bottom. (−1/−2) lies 0.87 eV above the valence-band top and 0.23 eV below the conduction-band bottom. No positive state was found to be stable in the gap.", "Counting from the valence-band top, the study from r²SCAN's energies, in the same gap, has (0/−1) at 0.50 eV; (−1/−2) at 0.89 eV.", "At a charge of −2, it has 4 Si at 2.18 Å, where Ge had 4 Si at 2.40 Å.", "The defect's own relaxation in HSE06 gained 0.02 eV at 0, 0.03 eV at −1, 0.01 eV at −2, 0.01 eV at −3 and 0.00 eV at −4.", "At a charge of 0 the defect can capture an electron from the conduction-band bottom, which frees 0.69 eV. The atoms then move, by 2.3 amu^½ Å in mass-weighted distance, and give 0.20 eV to phonons. By the forces that set off that motion, the phonons' mean energy is 31 meV. Any error in HSE06's gap passes into these energies. This isn't the light of a transition within Ni's own d or f shells, which wasn't calculated. This hybrid's light, as it's calculated here, wasn't checked against measurement. In r²SCAN a larger supercell with four k-points makes the relaxation energy 62% lower. With those four the defect's level is a partly filled band, which can hide a real Jahn–Teller distortion, so that cell's value may itself be too low. Neither cell's value is known to be right. This capture's own is the first cell's, so it and the distance, Huang–Rhys factor, barrier and emission that go with it can't be trusted. The zero-phonon line doesn't depend on it.", "Where Ni has a partly filled d or f shell, its levels are less sure, since its starting structures and spins come from semilocal functionals, and a hybrid too can misplace such a shell. No run was made at a positive charge, since the search stops where PBEsol shows no level of the defect's own for more holes, so such a state isn't ruled out. That near the conduction-band bottom, and at so high a charge, (−1/−2) may not lie in the gap at all, given the error of the correction for the cell's size."], "on DD-RSH-CAM": ["Our DFT code then relaxed the perfect cell and twelve of the defect's structures in DD-RSH-CAM, on the same lattice. The perfect cell's atoms hardly moved. The valence-band top is the perfect cell's highest level, moved by DD-RSH-CAM's step from its k-point to the true top, and the gap of 1.0 eV is DD-RSH-CAM's by our DFT code. DD-RSH-CAM's share of exact exchange falls from 100% at short range to 8% at long range, which is the inverse of the crystal's electronic permittivity, and is half way between at 0.4 Å.", "At each structure's end our DFT code searched for a lower electronic state, with the net spin free. The atoms were held in that search, so it can miss a state that is lower only once they have moved. At a charge of 0 the state that counts is that search's, with opposed moments and no net spin, and lies 1.11 eV below the state with no net spin from which the search began, which is part of its gain on relaxing. At a charge of −2 the state that counts is that search's, with two unpaired electrons, and lies 1.25 eV below the state with no net spin from which the search began, which is part of its gain on relaxing.", "At a charge of 0 the defect was also relaxed from the structure and spin that it has in HSE06, which gave no clearly lower state that it holds tightly. At a charge of −1 the defect was also relaxed from the structure and spin that it has in HSE06, which gave no clearly lower state that it holds tightly. At a charge of −2 the defect was also relaxed from the structure and spin that it has in HSE06, which gave no clearly lower state that it holds tightly.", "With r²SCAN, VASP also relaxed the states that are stable or nearly so in a larger supercell, of 128 atoms whose images lie 15.7 Å apart, and corrected them likewise. That changed their energies by +0.31 eV at 0, +0.33 eV at −1 and +0.37 eV at −2. In that cell they and the perfect crystal were last relaxed with four k-points in place of one, which by itself changed their energies by up to 0.18 eV, except that a state with a trapped or a widely spread carrier kept one, and takes that change from a state without it. DD-RSH-CAM wasn't run in that cell, and its energies at those charges are given the same changes. Any other charge takes the change of the nearest one that was repeated without a trapped carrier. Where its own hole is spread and not trapped, that state takes the change of the one without it.", "As the Fermi level rises through the gap, the defect's charge goes from 0 to −1, then −2. (0/−1) lies 0.20 eV above the valence-band top and 0.80 eV below the conduction-band bottom. (−1/−2) lies 0.88 eV above the valence-band top and 0.13 eV below the conduction-band bottom. No positive state was found to be stable in the gap.", "Counting from the valence-band top, the study from r²SCAN's energies, in HSE06's gap of 1.1 eV, has (0/−1) at 0.50 eV; (−1/−2) at 0.89 eV. That puts (0/−1) 0.59 eV and (−1/−2) 0.20 eV below HSE06's conduction-band bottom.", "At a charge of −2, with two unpaired electrons and 88% of the atoms' spin on one Ni, it has 4 Si at 2.34 Å, where Ge had 4 Si at 2.40 Å. At a charge of −1, with one unpaired electron and 72% of the atoms' spin on one Ni, it has 4 Si at 2.34 to 2.39 Å, where Ge had 4 Si at 2.40 Å. At a charge of 0, it has 4 Si at 2.36 to 2.47 Å, where Ge had 4 Si at 2.40 Å.", "The defect's own relaxation in DD-RSH-CAM gained 1.14 eV at 0, 0.50 eV at −1, 1.27 eV at −2, 0.25 eV at −3 and 0.01 eV at −4.", "At a charge of 0 the defect can capture an electron from the conduction-band bottom, which frees 0.80 eV. The atoms then move, by 2.0 amu^½ Å in mass-weighted distance, and give 0.15 eV to phonons. By the forces that set off that motion, the phonons' mean energy is 35 meV. Any error in DD-RSH-CAM's gap passes into these energies. This isn't the light of a transition within Ni's own d or f shells, which wasn't calculated. This hybrid's light, as it's calculated here, wasn't checked against measurement. In r²SCAN a larger supercell with four k-points makes the relaxation energy 62% lower. With those four the defect's level is a partly filled band, which can hide a real Jahn–Teller distortion, so that cell's value may itself be too low. Neither cell's value is known to be right. This capture's own is the first cell's, so it and the distance, Huang–Rhys factor, barrier and emission that go with it can't be trusted. The zero-phonon line doesn't depend on it.", "Where Ni has a partly filled d or f shell, its levels are less sure, since its starting structures and spins come from semilocal functionals, and a hybrid too can misplace such a shell. No run was made at a positive charge, since the search stops where PBEsol shows no level of the defect's own for more holes, so such a state isn't ruled out. That near the conduction-band bottom, and at so high a charge, (−1/−2) may not lie in the gap at all, given the error of the correction for the cell's size.", "These further numbers aren't settled. Another state at a charge of 0 isn't counted, since a carrier has a wide orbital, which in so small a cell gains too much by exchange with itself. If it is counted, then by DD-RSH-CAM's own states, at 0, −1, −2, −3 and −4, (0/−1) lies 0.31 eV above the valence-band top. The energy of so spread a hole depends on the cell. At its one k-point, the perfect crystal's highest filled level lies 0.23 eV below the valence-band top, and the hole gains up to 0.14 eV by exchange with itself."]}, "run_times": ["HSE06 single point, with a search for lower states, in our DFT code, 2 runs (54 atoms): 10 to 14 s each on one H200.", "HSE06 relaxation, with a search for lower states, in our DFT code, 13 runs (54 atoms): 14 to 40 s each on one H200.", "HSE06 band edges of the host in our DFT code (2 atoms): 5 s on 16 vCPUs (AMD EPYC).", "DD-RSH-CAM single point, with a search for lower states, in our DFT code, 2 runs (54 atoms): 24 to 51 s each on one H200.", "DD-RSH-CAM relaxation, with a search for lower states, in our DFT code, 13 runs (54 atoms): 18 to 109 s each on one H200.", "DD-RSH-CAM band edges of the host in our DFT code (2 atoms): 8 s on 16 vCPUs (AMD EPYC).", "HSE06 single point of a reference in our DFT code, 2 runs (1 to 2 atoms): 18 to 94 s each on 8 vCPUs (AMD EPYC).", "r²SCAN single point, with a search for lower states, in our DFT code, 4 runs (54 atoms): 42 to 88 s each on 8 vCPUs (AMD EPYC).", "r²SCAN single point of a reference in our DFT code, 2 runs (1 to 2 atoms): 3 to 4 s each on 8 vCPUs (AMD EPYC).", "G₀W₀ of the host in our DFT code (2 atoms): 15 s on 16 vCPUs (AMD EPYC).", "G₀W₀ of a doped supercell in our DFT code, 2 runs (54 atoms): 109 to 112 s each on 16 vCPUs (AMD EPYC)."]}